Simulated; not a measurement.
{"formula": "RbKAl2Si2", "space_group": "P4mm", "property": "band gap", "method": {"name": "HSE06, without phonons or spin–orbit coupling", "program": "dft", "known_error": "In our tests HSE06 closed several narrow gaps, of up to 0.3 eV, and an optical one of 0.75 eV. A zero can also be false where the real crystal has a lower symmetry."}, "structure": {"cell": {"a": 4.267, "c": 8.629}, "sites": [["Rb", "1a", 0, 0, 0], ["K", "1b", 0.5, 0.5, 0.3124], ["Al", "2c", 0.5, 0, 0.6427], ["Si", "1a", 0, 0, 0.4718], ["Si", "1b", 0.5, 0.5, 0.8113]], "relaxed_in": "r²SCAN", "starting_structure": "a calculated one from the Open Quantum Materials Database"}, "values": {"band_gap_eV": 0.0}, "ground_state": {"method": "r²SCAN", "program": "dft", "energy_above_hull_meV_per_atom": 2, "band_gap_eV": 0.0, "magnetic_order": "none"}, "notes_on_the_results": {"notes": ["The valence and conduction bands overlap, by at least 0.34 eV."]}, "run_times": {"this_property": ["HSE06 single point with band energies (6 atoms, 128 k-points, bands at 4 k-points): 11 s on 16 vCPUs (Intel Xeon)."]}}